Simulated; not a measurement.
{"formula": "Ba8ZrTi7O24", "space_group": "I4mm", "property": "Bader charges", "method": {"name": "r²SCAN, with Bader's analysis of the density", "program": "our DFT code", "known_error": "In our tests on over 100 crystals, our DFT code's and VASP's mean charges of an element differed by 0.01 e in the median, and by about 0.3 e at most, in perchlorates, where our DFT code's match a calculation with all the electrons."}, "notes": ["Sites are numbered by element in the order of the structure's list, and are given only where an element's atoms differ by 0.05 e or more.", "A Bader charge is not an oxidation state: in a salt it's usually smaller, and in an alloy it also counts how the atoms share the space.", "Our own script averages the atoms' charges, and gives any maximum of the density on a bond between two like atoms of a non-metal or metalloid to those atoms.", "The remaining notes are on the crystal's structure and ground state.", "The gap in r²SCAN is typically 20 to 30% too narrow, by our tests."], "values": {"mean_charges_e": {"Ba": 1.58, "Zr": 2.61, "Ti": 2.3, "O": -1.31}, "charges_of_unlike_sites_e": {"O1": -1.28, "O2": -1.29, "O3": -1.36, "O4": -1.3, "O5": -1.27, "O6": -1.25, "O7": -1.31, "O8": -1.31, "O9": -1.31, "O10": -1.34}, "mean_basin_volumes_Å3": {"Ba": 20.7, "Zr": 9.8, "Ti": 7.1, "O": 12.6}}, "structure": {"cell": {"a": 8.01, "c": 16.438}, "sites": [["Ba", "8c", 0.2455, 0.2455, 0], ["Ba", "8c", 0.2481, 0.2481, 0.2528], ["Zr", "2a", 0, 0, 0.6266], ["Ti", "2a", 0, 0, 0.1312], ["Ti", "2a", 0, 0, 0.3795], ["Ti", "2a", 0, 0, 0.8773], ["Ti", "4b", 0, 0.5, 0.1321], ["Ti", "4b", 0, 0.5, 0.381], ["O", "2a", 0, 0, 0.2433], ["O", "2a", 0, 0, 0.4918], ["O", "2a", 0, 0, 0.7503], ["O", "2a", 0, 0, 0.9914], ["O", "4b", 0, 0.5, 0.2431], ["O", "4b", 0, 0.5, 0.4911], ["O", "8d", 0.2487, 0, 0.1222], ["O", "8d", 0.2489, 0, 0.3712], ["O", "8d", 0.2512, 0, 0.8719], ["O", "8d", 0.2592, 0, 0.6199]], "relaxed_in": "r²SCAN", "starting_structure": "an ordered model of a disordered alloy, made by putting other elements into a structure from the Materials Project or the Crystallography Open Database and relaxing it with the learned potential PET-OMat"}, "ground_state": {"method": "r²SCAN", "program": "our DFT code", "energy_above_hull_meV_per_atom": 5, "magnetic_order": "none"}, "run_times": {"this_property": ["Our DFT code, r²SCAN single point with Bader charges (40 atoms, 75 k-points): 22 s on 16 vCPUs (AMD EPYC)."]}}